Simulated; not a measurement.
{"formula": "Na3AcBi2S6", "space_group": "C2/m", "property": "refractive index and optical absorption", "method": {"name": "r²SCAN+rVV10 by independent particles, moved to HSE06's gap, without excitons, local fields, phonons or spin–orbit coupling", "program": "dft", "known_error": "In our tests on 54 crystals with direct gaps over 1.2 eV, it missed the refractive index measured below the gap by 3% on average, while Abbe numbers were about a quarter too high, and absorption near the edge was often only half the measured."}, "notes": ["If p, d or f levels of Bi form a band edge, spin–orbit coupling mixes them, which can brighten a weak or forbidden transition, though not one that parity forbids, and can shrink the spread between polarisations.", "The onsets share the error of HSE06's gap. In our tests on 56 compounds of Tl, Pb or Bi, HSE06 without spin–orbit coupling missed the measured gap by 0.5 eV on average, and was usually too wide.", "Coordinates of k are in the reciprocal axes of the conventional cell.", "The remaining notes are on the crystal's structure and ground state.", "Without spin–orbit coupling, the gap in r²SCAN+rVV10 of a compound of Pb, Bi or Po can be far wider than the real one, as it is in PbTe and Bi₂Te₃.", "With spin–orbit coupling a gap in r²SCAN+rVV10 is usually too narrow, so it needn't be nearer the real one than the gap without."], "caution": "Some of these results are doubtful; see the notes after them.", "structure": {"cell": {"a": 7.15, "b": 12.396, "c": 7.082, "beta": 109.65}, "sites": [["Na", "2a", 0, 0, 0], ["Na", "4g", 0, 0.3309, 0], ["Bi", "4h", 0, 0.1669, 0.5], ["Ac", "2d", 0, 0.5, 0.5], ["S", "4i", 0.2352, 0, 0.7451], ["S", "8j", 0.2465, 0.1736, 0.2585]], "relaxed_in": "r²SCAN+rVV10", "starting_structure": "a calculated one from the Alexandria database"}, "values": {"refractive_index_at_long_wavelengths": 2.62, "electronic_permittivity": 6.88, "refractive_index_at_589_nm": 2.85, "refractive_index_at_589_nm_by_polarisation": {"perpendicular to the ab plane": 2.72, "along b": 2.91, "along a": 2.92}, "birefringence_at_long_wavelengths": 0.151, "birefringence_at_589_nm": 0.199, "abbe_number": 9.0, "onset_of_direct_absorption_at_1_per_μm_eV": 3.26, "onset_above_band_gap_eV": 0.22, "onset_of_direct_absorption_at_10_per_μm_eV": 3.46, "direct_absorption_at_589_nm_per_μm": 0, "efficiency_of_an_ideal_solar_cell_0.5_μm_thick_by_direct_absorption_percent": 2.4}, "ground_state": {"method": "r²SCAN+rVV10", "program": "dft", "energy_above_hull_meV_per_atom": 0, "magnetic_order": "none"}, "notes_on_the_results": {"notes": ["Every transition is moved up by 0.36 eV, which makes the least direct gap 3.18 eV, as in HSE06. The band gap in HSE06 is 3.05 eV, and without phonons nothing is absorbed between the two.", "The transition across r²SCAN+rVV10's least direct gap, at the zone-boundary point k = (0, 0, 0.5), is forbidden or nearly so: its Kane energy 2|p|²/m is under 0.01 eV. The first transition at that point whose mean Kane energy is 1 eV or more lies 0.79 eV higher.", "Some polarisation reaches 1 per μm at 3.23 eV, and at 3.36 eV all of them do, a spread of 0.13 eV. The first polarisation lies at 38° from c and the last at 15° from a, 87° apart.", "Up to 10 eV, the mean ε₂, smoothed by 0.1 eV, has peaks of 18 at 4.5 eV and 6.2 at 8.0 eV.", "Sunlight (AM1.5G) offers 1.6 mA/cm² above the band gap of 3.05 eV, of which a film 500 nm thick on a mirror, with no reflection at its front, absorbs 1.0 by direct transitions. With only the radiative loss of a perfect absorber with that gap, a film's efficiency would be 2.4%.", "Spin–orbit coupling, which is left out, narrows the least direct gap by 0.74 eV, and may move the onsets by as much. The Abbe number would be lower, with the edge so near to blue light. A solar cell's efficiency could be far from this one."]}, "run_times": {"this_property": ["HSE06 single point with band energies (12 atoms, 36 k-points, bands at 6 k-points): 29 s on 16 vCPUs (AMD EPYC).", "r²SCAN+rVV10 single point with independent-particle optics, 2 runs (12 atoms, 4×4×4 k-mesh): 50 s (1 k-point for the optics, 37 empty bands) and 26 min (67 empty bands, k·p interpolation between the k-points) on 4 vCPUs (Intel Xeon).", "Together these used 1.9 vCPU-hours."]}}